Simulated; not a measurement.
{"material": "amorphous SiO₂/largely crystalline HfO₂ with an oxide layer of 50% Tl and 50% Y", "family": "dipole layers between amorphous silica and largely crystalline hafnia", "design": {"dopant": "Y", "codopant": "Tl", "share": 50}, "added_cations_1e14_per_cm2": {"Tl": 3.63, "Y": 3.63}, "method": "Learned potentials made this structure. NEP89 quenched the two films, and PET-MAD relaxed them, and then, with every mass set to 25 u, melted the middle of the stack at 5000 K, held it at 3200 K for 4.5 ps, cooled it to 1400 K in 9 ps and then to 100 K, and relaxed it. r²SCAN at 500 eV (PAW, Γ point, dipole correction) then relaxed it for up to 12 steps, towards 0.12 eV/Å. Atoms tagged 0 stayed where the potentials put them, and those tagged 2 moved as one body. The undoped stacks' and crystalline oxides' values were calculated beforehand in the DFT code, with the same PAW files. A threshold shift is the vacuum step of a blank, which is the same stack with a layer of HfO₂, less this stack's.", "check_against_measurements": "This method missed its check: for six elements, differences between mean shifts were 0.32 V off, where 0.25 was allowed and predicting no change gives 0.44. That supports a large change's direction, and not its size. The other quantities are unchecked. No measured shift was compared for Tl. Measured with Y alone, in other stacks: −0.14 V for 0.1 nm of its oxide, and −0.22 V for 0.7 nm (Zheng et al., IEEE Transactions on Electron Devices, 2022).", "limits": "There is no silicon channel, gate metal or fixed charge, and the layer was put at the interface by hand. The potentials have no explicit long-range electrostatics. PET-MAD's energies favour large dipoles more than r²SCAN's do, so it probably exaggerates differences between layers. The slab's free faces can set its gap. The melt's height is fixed by an assumed volume for each oxide, which the added thickness mostly repeats.", "note": "This is one small glass. Its step scatters from glass to glass by 0.6 to 1.2 V, depending on the layer, so only the mean of many is a prediction. A state's shares are as the DFT code divides it among the atoms, and another division would give other shares.", "zero_of_the_shifts": "The blank only adds HfO₂ to HfO₂, which should shift nothing, yet its vacuum step lies 0.26 ± 0.05 V from that of the stack with no layer, for an unknown cause. So the zero of these shifts is unsure by about that much, and those from the blank were mostly more negative than the measured ones.", "threshold_shift_of_all_cells_V": {"mean": -0.823, "standard_error": 0.08, "cells": 124, "mean_from_the_stack_with_no_layer": -0.56}, "r2SCAN": {"vacuum_step_hafnia_less_silica_eV": -1.332, "slab_gap_eV": 3.885, "highest_filled_state_shares": {"O": 0.72, "Si": 0.02, "Hf": 0.02, "Tl": 0.24, "Y": 0.01}, "lowest_empty_state_shares": {"O": 0.36, "Si": 0.0, "Hf": 0.07, "Tl": 0.45, "Y": 0.11}, "threshold_shift_V": 0.448, "largest_force_left_eV_per_angstrom": 0.083, "dopants": {"Tl": {"effective_coordination_number": 3.86, "oxygen_bond_angstrom": 2.647, "share_of_its_oxygens_on_Si": 0.35, "share_of_its_oxygens_on_Hf": 0.76}, "Y": {"effective_coordination_number": 5.27, "oxygen_bond_angstrom": 2.275, "share_of_its_oxygens_on_Si": 0.33, "share_of_its_oxygens_on_Hf": 0.67}}, "Si_O_Si_bridges": 43, "oxygens_on_one_Si": 10, "O_O_bonds": 0}, "structure_from_the_learned_potentials": {"cell_angstrom": [10.5, 10.5, 29.0], "elements": "O Si O O O O Si O O O Si O O Si O O Si Si Si O O Si O O O Si Si O Si O O O Si O O Si Si O O Si O Si O Si O O O O Si Si O O Si O O Si O O Si O O O O O O O Si O O O Si O O O Hf O O O O O Hf O O Hf O O Hf O O O Hf O O O Hf O O O Hf O Hf O O O O O O O O O O O Hf O O Hf Hf Hf O O Hf O O Hf Hf Hf Hf Hf Hf Hf O O O Hf Hf Hf O O O O O O Hf O O Tl Tl Y O O Y Tl O Tl O O O O Y Y", "tags": "0100100010110011011101001011001101001001100010000001001000010111011011111122122211121122122121122121112221121222221121222221212221111111211112121111111111111111", "positions_angstrom": [[7.891, 5.193, 6.29], [9.282, 1.792, 10.361], [6.822, 0.282, 8.02], [1.609, 0.13, 7.971], [1.898, 1.49, 10.231], [0.536, 1.276, 5.849], [8.693, 3.921, 6.955], [8.406, 7.182, 7.992], [3.303, 8.181, 9.679], [0.491, 7.145, 7.884], [9.829, 4.47, 9.765], [7.779, 1.706, 9.836], [2.058, 3.404, 5.341], [9.74, 7.282, 8.93], [9.578, 6.076, 10.028], [6.959, 8.659, 9.786], [4.563, 2.6, 8.229], [9.73, 9.458, 11.385], [1.823, 5.028, 10.891], [7.372, 6.571, 11.505], [5.439, 8.671, 7.724], [7.878, 0.748, 16.325], [3.94, 5.146, 5.202], [1.858, 6.798, 5.611], [3.041, 5.701, 10.09], [4.308, 0.776, 5.9], [6.34, 7.337, 10.581], [9.697, 0.597, 11.351], [6.03, 9.64, 8.874], [7.02, 7.79, 5.818], [3.228, 9.673, 12.055], [3.758, 1.649, 12.162], [7.302, 1.797, 8.286], [9.816, 8.596, 9.937], [4.41, 7.724, 5.456], [0.564, 7.515, 6.288], [3.313, 0.423, 13.125], [9.622, 7.086, 5.66], [4.414, 2.258, 5.152], [3.052, 2.405, 10.946], [0.394, 8.866, 12.342], [1.221, 1.483, 8.773], [6.127, 2.892, 8.327], [3.434, 6.524, 5.938], [2.437, 3.72, 11.625], [3.928, 3.719, 7.274], [5.436, 10.142, 5.543], [4.317, 1.161, 7.492], [8.194, 6.815, 6.411], [3.628, 3.622, 5.686], [8.135, 2.38, 7.002], [0.922, 5.839, 11.918], [0.884, 2.815, 6.27], [3.536, 6.479, 7.548], [10.128, 1.554, 9.006], [1.424, 10.497, 6.349], [8.848, 4.271, 8.515], [2.868, 0.084, 5.612], [5.616, 8.594, 6.107], [9.46, 3.338, 10.9], [0.703, 9.109, 6.03], [5.149, 8.056, 11.516], [0.914, 4.425, 9.633], [4.892, 10.187, 9.923], [10.112, 3.799, 6.181], [4.041, 2.732, 9.73], [3.836, 6.713, 9.135], [1.507, 2.741, 7.786], [5.427, 6.508, 9.487], [1.917, 0.697, 13.93], [4.057, 9.071, 10.813], [8.497, 8.985, 12.329], [4.742, 1.149, 18.15], [8.614, 4.685, 16.16], [10.113, 0.537, 22.319], [8.365, 9.92, 22.032], [10.19, 0.526, 20.067], [6.613, 9.598, 23.844], [8.364, 7.197, 21.84], [8.361, 1.947, 21.832], [5.023, 0.852, 16.047], [1.547, 0.83, 18.034], [4.537, 0.233, 14.188], [4.862, 8.451, 23.421], [10.12, 5.906, 20.231], [6.665, 5.978, 20.217], [1.362, 8.453, 23.425], [1.362, 4.674, 22.034], [8.861, 0.604, 15.07], [4.862, 9.922, 22.029], [8.362, 3.198, 23.418], [9.884, 2.974, 19.41], [8.363, 4.672, 22.032], [8.759, 0.711, 17.749], [8.397, 7.182, 19.747], [3.114, 1.906, 23.788], [3.117, 7.157, 23.797], [9.593, 7.15, 14.405], [6.612, 5.786, 22.323], [3.123, 0.926, 20.181], [8.767, 6.752, 16.181], [0.458, 2.922, 16.07], [4.86, 4.673, 22.033], [6.609, 7.158, 23.792], [6.612, 1.906, 23.786], [8.474, 5.959, 18.181], [10.026, 8.368, 19.46], [4.859, 7.198, 21.837], [5.246, 6.46, 17.759], [4.86, 1.947, 21.832], [10.109, 1.905, 23.791], [1.362, 9.922, 22.032], [3.112, 0.537, 22.317], [1.359, 7.2, 21.842], [3.436, 2.052, 16.0], [10.467, 9.762, 18.023], [8.364, 8.45, 23.423], [1.15, 7.009, 19.541], [3.111, 9.599, 23.845], [1.359, 1.95, 21.835], [4.861, 3.198, 23.418], [10.114, 9.597, 23.848], [10.11, 7.155, 23.8], [3.392, 10.052, 18.646], [10.112, 5.788, 22.326], [1.246, 2.04, 19.689], [1.361, 3.2, 23.42], [6.614, 0.535, 22.317], [3.111, 5.788, 22.325], [5.944, 8.38, 17.379], [4.548, 8.521, 19.21], [4.211, 9.549, 16.793], [6.616, 0.814, 20.248], [8.418, 1.598, 19.657], [4.795, 6.528, 19.694], [5.224, 2.292, 19.688], [6.612, 4.346, 23.846], [7.096, 2.965, 18.981], [2.925, 6.095, 20.154], [7.236, 8.48, 18.817], [1.823, 3.568, 18.689], [10.112, 4.345, 23.848], [1.602, 1.372, 15.87], [3.11, 4.346, 23.848], [6.786, 1.983, 16.169], [3.268, 4.42, 17.028], [6.372, 8.651, 13.646], [9.498, 6.822, 12.256], [0.906, 6.237, 17.709], [6.753, 10.036, 16.37], [6.735, 4.678, 17.706], [2.192, 7.557, 15.919], [4.838, 4.166, 19.065], [9.203, 3.254, 14.251], [1.813, 8.777, 18.564], [9.468, 8.552, 16.76], [6.91, 7.211, 16.013], [0.884, 9.971, 16.088], [10.345, 4.311, 17.762], [10.058, 9.384, 14.404]]}, "structure_after_r2SCAN": {"cell_angstrom": [10.5, 10.5, 29.0], "elements": "O Si O O O O Si O O O Si O O Si O O Si Si Si O O Si O O O Si Si O Si O O O Si O O Si Si O O Si O Si O Si O O O O Si Si O O Si O O Si O O Si O O O O O O O Si O O O Si O O O Hf O O O O O Hf O O Hf O O Hf O O O Hf O O O Hf O O O Hf O Hf O O O O O O O O O O O Hf O O Hf Hf Hf O O Hf O O Hf Hf Hf Hf Hf Hf Hf O O O Hf Hf Hf O O O O O O Hf O O Tl Tl Y O O Y Tl O Tl O O O O Y Y", "tags": "0100100010110011011101001011001101001001100010000001001000010111011011111122122211121122122121122121112221121222221121222221212221111111211112121111111111111111", "positions_angstrom": [[7.891, 5.193, 6.29], [9.28, 1.772, 10.368], [6.822, 0.282, 8.02], [1.609, 0.13, 7.971], [1.898, 1.467, 10.234], [0.536, 1.276, 5.849], [8.693, 3.921, 6.955], [8.406, 7.182, 7.992], [3.311, 8.118, 9.68], [0.491, 7.145, 7.884], [9.853, 4.441, 9.75], [7.779, 1.709, 9.833], [2.058, 3.404, 5.341], [9.74, 7.282, 8.93], [9.628, 6.048, 9.995], [6.973, 8.654, 9.766], [4.563, 2.6, 8.229], [9.739, 9.42, 11.416], [1.866, 4.963, 10.866], [7.409, 6.525, 11.425], [5.439, 8.671, 7.724], [8.094, 0.415, 16.333], [3.94, 5.146, 5.202], [1.858, 6.798, 5.611], [3.094, 5.615, 10.062], [4.308, 0.776, 5.9], [6.37, 7.304, 10.522], [9.66, 0.555, 11.347], [6.03, 9.64, 8.874], [7.02, 7.79, 5.818], [3.255, 9.589, 12.037], [3.789, 1.571, 12.166], [7.302, 1.797, 8.286], [9.798, 8.577, 9.95], [4.41, 7.724, 5.456], [0.564, 7.515, 6.288], [3.426, 0.308, 13.121], [9.622, 7.086, 5.66], [4.414, 2.258, 5.152], [3.073, 2.342, 10.96], [0.452, 8.826, 12.305], [1.221, 1.483, 8.773], [6.127, 2.892, 8.327], [3.434, 6.524, 5.938], [2.469, 3.666, 11.634], [3.928, 3.719, 7.274], [5.436, 10.142, 5.543], [4.317, 1.161, 7.492], [8.194, 6.815, 6.411], [3.628, 3.622, 5.686], [8.135, 2.38, 7.002], [0.972, 5.797, 11.872], [0.884, 2.815, 6.27], [3.536, 6.479, 7.548], [10.128, 1.55, 9.013], [1.424, 10.497, 6.349], [8.848, 4.271, 8.515], [2.868, 0.084, 5.612], [5.616, 8.594, 6.107], [9.466, 3.324, 10.896], [0.703, 9.109, 6.03], [5.186, 7.997, 11.475], [0.938, 4.362, 9.624], [4.884, 10.152, 9.922], [10.112, 3.799, 6.181], [4.051, 2.69, 9.737], [3.859, 6.665, 9.125], [1.507, 2.741, 7.786], [5.458, 6.476, 9.432], [2.057, 0.525, 13.97], [4.081, 9.004, 10.797], [8.545, 8.887, 12.374], [5.005, 0.718, 18.133], [8.851, 4.318, 16.068], [10.386, 0.078, 22.273], [8.639, 9.462, 21.986], [10.445, 0.077, 20.019], [6.887, 9.14, 23.798], [8.637, 6.739, 21.794], [8.634, 1.489, 21.787], [5.24, 0.493, 16.029], [1.816, 0.406, 18.033], [4.692, 0.058, 14.122], [5.136, 7.993, 23.376], [10.397, 5.456, 20.168], [6.951, 5.536, 20.187], [1.635, 7.995, 23.379], [1.635, 4.216, 21.989], [9.069, 0.315, 15.068], [5.135, 9.463, 21.984], [8.635, 2.74, 23.373], [10.161, 2.548, 19.433], [8.636, 4.214, 21.987], [9.009, 0.325, 17.723], [8.664, 6.731, 19.693], [3.387, 1.448, 23.743], [3.39, 6.699, 23.751], [9.761, 6.902, 14.33], [6.886, 5.328, 22.278], [3.398, 0.464, 20.15], [9.007, 6.386, 16.1], [0.666, 2.576, 16.133], [5.133, 4.215, 21.988], [6.882, 6.7, 23.746], [6.885, 1.448, 23.741], [8.728, 5.524, 18.113], [10.29, 7.924, 19.455], [5.132, 6.74, 21.791], [5.587, 6.006, 17.684], [5.133, 1.489, 21.787], [10.382, 1.446, 23.746], [1.635, 9.464, 21.986], [3.385, 0.078, 22.272], [1.632, 6.742, 21.797], [3.662, 1.689, 16.088], [10.72, 9.342, 18.04], [8.637, 7.992, 23.377], [1.438, 6.593, 19.522], [3.384, 9.141, 23.799], [1.632, 1.491, 21.789], [5.134, 2.74, 23.373], [10.387, 9.139, 23.802], [10.383, 6.697, 23.755], [3.66, 9.607, 18.61], [10.385, 5.33, 22.281], [1.513, 1.617, 19.661], [1.634, 2.742, 23.375], [6.887, 0.077, 22.271], [3.384, 5.33, 22.28], [6.204, 7.974, 17.354], [4.79, 8.034, 19.108], [4.463, 9.165, 16.731], [6.885, 0.388, 20.208], [8.684, 1.188, 19.628], [5.084, 6.0, 19.61], [5.499, 1.863, 19.65], [6.885, 3.888, 23.801], [7.362, 2.546, 18.942], [3.203, 5.656, 20.118], [7.507, 8.052, 18.776], [2.085, 3.148, 18.683], [10.385, 3.887, 23.803], [1.817, 1.048, 15.943], [3.384, 3.888, 23.803], [6.998, 1.657, 16.206], [3.47, 4.076, 16.978], [6.434, 8.363, 13.643], [9.533, 6.751, 12.192], [1.218, 5.812, 17.703], [6.987, 9.694, 16.371], [7.019, 4.189, 17.561], [2.457, 7.217, 15.894], [5.106, 3.753, 19.013], [9.559, 2.913, 14.193], [2.064, 8.358, 18.536], [9.741, 8.132, 16.769], [7.176, 6.896, 15.935], [1.113, 9.622, 16.08], [10.575, 3.953, 17.816], [10.265, 9.116, 14.427]]}, "run_times": ["melt and quench of 2 cells with the learned potential PET-MAD, 64 runs (160 atoms): 2,143 to 5,660 s each on 4 vCPUs (AMD EPYC, Intel Xeon).", "r²SCAN relaxation, 124 runs (160 atoms): 97 to 1,588 s each on 16 vCPUs (AMD EPYC, Intel Xeon).", "HSE06 single point, 4 runs (160 atoms): 531 to 1,010 s each on 16 vCPUs (AMD EPYC, Intel Xeon)."]}